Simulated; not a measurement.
{"formula": "WO3", "space_group": "P-42_1m", "property": "band gap", "method": {"name": "HSE06, without phonons or spin–orbit coupling, but for the values that name the coupling", "program": "dft", "known_error": "In our tests on 25 oxides of early transition metals to which it gave 2 to 4 eV, HSE06 missed the measured gap, mostly an edge of absorption, by 0.4 eV on average, and was usually too wide."}, "notes": ["The change that spin–orbit coupling makes to the gap is from HSE06 made self-consistent with it.", "HSE06's band edges weren't searched for again with the coupling, so its gap with that may really be narrower.", "The remaining notes are on the crystal's structure and ground state.", "A crystal with this formula and space group has been made, but this one began from another, predicted structure, and needn't have the same arrangement of atoms."], "caution": "The crystal's structure or ground state is in some doubt; see the notes after the results.", "structure": {"cell": {"a": 12.007, "c": 3.97}, "sites": [["W", "2c", 0, 0.5, 0.0831], ["W", "8f", 0.0767, 0.207, 0.9293], ["O", "2c", 0, 0.5, 0.5208], ["O", "4e", 0.2879, 0.7879, 0.0163], ["O", "8f", 0.0031, 0.3446, 0.0073], ["O", "8f", 0.0689, 0.8579, 0.9958], ["O", "8f", 0.0761, 0.2069, 0.491]], "relaxed_in": "r²SCAN", "starting_structure": "a calculated one from the Alexandria database"}, "values": {"band_gap_eV": 3.35, "gap_type": "indirect, but nearly direct", "valence_top_at": "Z", "conduction_bottom_at": "Γ", "least_direct_gap_eV": 3.37, "least_direct_gap_at": "Z", "band_gap_with_spin_orbit_eV": 3.21, "gap_type_with_spin_orbit": "indirect", "least_direct_gap_with_spin_orbit_eV": 3.31}, "measured": ["Measured on WO3 (P21/c): band gap 2.8 eV (approximate).", "Measured on WO3 (phase not stated): band gap 2.6 eV (direct).", "Measured on WO3 (P21/c): band gap 2.8 eV (n-type).", "Measured on WO3 (P21/c): smallest direct gap 3.5 eV (direct optical gap, photoelectrochemical)."], "ground_state": {"method": "r²SCAN", "program": "dft", "energy_above_hull_meV_per_atom": 10, "band_gap_eV": 2.46, "band_gap_with_spin_orbit_eV": 2.31, "magnetic_order": "none"}, "notes_on_the_results": {"notes": ["The remaining notes are on the crystal's structure and ground state.", "The crystal lies 10 meV per atom above another structure of this formula, a measured one (COD 2106293) in space group P-1.", "The ground state's band edges weren't searched for again with spin–orbit coupling, so its gap with that may be too wide."]}, "run_times": {"this_property": ["HSE06 single point with band energies (40 atoms, 20 k-points, bands at 7 k-points): 58 s on 32 vCPUs (AMD EPYC).", "HSE06 single point with band energies (40 atoms, 6 k-points, bands at 1 k-point): 41 s on 16 vCPUs (AMD EPYC).", "HSE06+SOC single point with band energies (40 atoms, 6 k-points, bands at 1 k-point): 2.7 min on 32 vCPUs (AMD EPYC).", "Together these used 2.1 vCPU-hours."]}}